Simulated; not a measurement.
{"formula": "La5InAl4", "space_group": "P4/mmm", "property": "relaxed structure and formation energy", "method": {"name": "r²SCAN", "program": "dft", "known_error": "On alloys and other crystals with few anions or none in our tests, it missed measured formation enthalpies by 0.05 eV per atom and volumes by 1.5% on average. Its competing phases and elements may have used any of our builds. Put on one zero, their energies agreed within 0.13 meV per atom in nine of ten, but about one magnetic run in fifty ended in another state."}, "notes": ["The hull is built from a list of measured and predicted phases of these elements, in the same method. Most of those were relaxed by a learned potential and then loosely by DFT, which in a few left the potential's cell as it was.", "The states at the Fermi level are averaged over about 0.1 eV.", "A label such as La1 counts that element's sites, in the structure's order.", "The formation energy is relative to double hcp La, tetragonal In and fcc Al.", "Our list of phases has no other structure of this formula, so none was compared."], "values": {"formation_energy_eV_per_atom": -0.432, "energy_above_hull_meV_per_atom": 73, "cohesive_energy_eV_per_atom": 4.07, "band_gap_eV": 0.0, "states_at_fermi_level_per_eV_per_atom": 0.3, "unenhanced_sommerfeld_coefficient_mJ_per_K2_per_mol_of_atoms": 0.71, "density_g_per_cm3": 5.37, "volume_Å3_per_atom": 28.39, "magnetic_order": "none", "dimensions_of_bonding": 3, "is_polar": false, "nearest_neighbours_Å": {"La–Al": 3.3, "La–In": 3.41}, "neighbours": {"La1": "8 Al at 3.30 Å and 6 La (2 at 3.78 and 4 at 3.83 Å)", "La2": "8 Al (4 at 3.30 and 4 at 3.31 Å) and 6 La (1 at 3.78, 1 at 3.82 and 4 at 3.83 Å)", "La3": "4 Al at 3.31 Å, 4 In at 3.41 Å and 5 La (1 at 3.82 and 4 at 3.83 Å)", "In": "8 La at 3.41 Å", "Al1": "8 La at 3.30 Å", "Al2": "8 La at 3.31 Å"}, "shortest_distances_of_other_pairs_Å": {"Al–Al": 3.78, "In–In": 3.83, "In–Al": 3.99}, "lowest_mixture_of_other_formulas": [{"formula": "LaAl", "space_group": "Cmcm", "share_of_atoms": 0.8, "formation_energy_eV_per_atom": -0.466, "structure_is_from": "the Materials Project"}, {"formula": "LaIn", "space_group": "I4/mmm", "share_of_atoms": 0.2, "formation_energy_eV_per_atom": -0.66, "structure_is_from": "our own calculations"}], "energy_above_that_mixture_meV_per_atom": 73}, "structure": {"cell": {"a": 3.83, "c": 19.355}, "sites": [["La", "1a", 0, 0, 0], ["La", "2g", 0, 0, 0.1954], ["La", "2g", 0, 0, 0.3925], ["In", "1d", 0.5, 0.5, 0.5], ["Al", "2h", 0.5, 0.5, 0.0976], ["Al", "2h", 0.5, 0.5, 0.2939]], "relaxed_in": "r²SCAN", "before_relaxation": {"source": "a calculated one from the Alexandria database", "space_group": "P4/mmm", "cell": {"a": 3.819, "c": 19.29}, "sites": [["La", "1a", 0, 0, 0], ["La", "2g", 0, 0, 0.1954], ["La", "2g", 0, 0, 0.3915], ["In", "1d", 0.5, 0.5, 0.5], ["Al", "2h", 0.5, 0.5, 0.098], ["Al", "2h", 0.5, 0.5, 0.2936]]}}, "notes_on_the_results": {"notes": ["DFT reaches this structure both by itself and after a learned potential has taken the relaxation's first steps. No distortion of lower symmetry was looked for, except any that an order of spins or orbitals brings, so the crystal may be unstable against one.", "No lower state came from starting with parallel or opposed spins."]}, "run_times": {"relaxation_and_ground_state": ["The learned potential PET-MAD, first guess at the structure, which DFT may not use (10 atoms): 12 s on 4 vCPUs (Intel Xeon).", "r²SCAN single point, 11 runs (10 atoms): from 9 s (128 k-points, light settings) to 29 s (128 k-points, spin-polarised, light settings) on 4 vCPUs (AMD EPYC), summing to 3.0 min.", "r²SCAN single point, 4 runs (20 atoms, spin-polarised, light settings): from 10 s (64 k-points) to 16 s (98 k-points) on 16 vCPUs (AMD EPYC), summing to 51 s.", "r²SCAN relaxation, 3 runs (10 atoms): from 9 s (128 k-points, 3 steps) to 27 s (144 k-points, spin-polarised, 10 steps) on 16 vCPUs, summing to 62 s.", "r²SCAN relaxation (10 atoms, 50 k-points, 3 steps): 10 s on 4 vCPUs (AMD EPYC).", "r²SCAN single point with band energies (10 atoms, 162 k-points, bands at 111 k-points): 14 s on 16 vCPUs (AMD EPYC).", "Together these used 47 vCPU-minutes."]}}